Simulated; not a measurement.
{"material": "amorphous SiO₂/largely crystalline HfO₂ with an oxide layer of 75% Li and 25% Sr", "family": "dipole layers between amorphous silica and largely crystalline hafnia", "design": {"dopant": "Sr", "codopant": "Li", "share": 75}, "added_cations_1e14_per_cm2": {"Li": 5.44, "Sr": 1.81}, "method": "Learned potentials made this structure. NEP89 quenched the two films, and PET-MAD relaxed them, and then, with every mass set to 25 u, melted the middle of the stack at 5000 K, held it at 3200 K for 4.5 ps, cooled it to 1400 K in 9 ps and then to 100 K, and relaxed it. r²SCAN at 500 eV (PAW, Γ point, dipole correction) then relaxed it for up to 12 steps, towards 0.12 eV/Å. Atoms tagged 0 stayed where the potentials put them, and those tagged 2 moved as one body. The undoped stacks' and crystalline oxides' values were calculated beforehand in the DFT code, with the same PAW files. A threshold shift is the vacuum step of a blank, which is the same stack with a layer of HfO₂, less this stack's.", "check_against_measurements": "This method missed its check: for six elements, differences between mean shifts were 0.32 V off, where 0.25 was allowed and predicting no change gives 0.44. That supports a large change's direction, and not its size. The other quantities are unchecked. No measured shift was compared for Li. Measured with Sr alone, in other stacks: the most negative of five caps of unknown dose (Kirsch et al., Applied Physics Letters, 2008), whose shifts were 0.25 to 0.6 V in size (Sivasubramani et al., VLSI Symposium 2007).", "limits": "There is no silicon channel, gate metal or fixed charge, and the layer was put at the interface by hand. The potentials have no explicit long-range electrostatics. PET-MAD's energies favour large dipoles more than r²SCAN's do, so it probably exaggerates differences between layers. The slab's free faces can set its gap. The melt's height is fixed by an assumed volume for each oxide, which the added thickness mostly repeats.", "note": "This is one small glass. Its step scatters from glass to glass by 0.6 to 1.2 V, depending on the layer, so only the mean of many is a prediction. A state's shares are as the DFT code divides it among the atoms, and another division would give other shares.", "zero_of_the_shifts": "The blank only adds HfO₂ to HfO₂, which should shift nothing, yet its vacuum step lies 0.26 ± 0.05 V from that of the stack with no layer, for an unknown cause. So the zero of these shifts is unsure by about that much, and those from the blank were mostly more negative than the measured ones.", "threshold_shift_of_all_cells_V": {"mean": -1.035, "standard_error": 0.076, "cells": 128, "mean_from_the_stack_with_no_layer": -0.77}, "r2SCAN": {"vacuum_step_hafnia_less_silica_eV": -0.351, "slab_gap_eV": 4.305, "highest_filled_state_shares": {"Si": 0.02, "O": 0.95, "Hf": 0.01, "Li": 0.01, "Sr": 0.01}, "lowest_empty_state_shares": {"Si": 0.33, "O": 0.63, "Hf": 0.01, "Li": 0.02, "Sr": 0.01}, "threshold_shift_V": -0.27, "largest_force_left_eV_per_angstrom": 0.094, "dopants": {"Li": {"effective_coordination_number": 3.15, "oxygen_bond_angstrom": 1.966, "share_of_its_oxygens_on_Si": 0.47, "share_of_its_oxygens_on_Hf": 0.65}, "Sr": {"effective_coordination_number": 5.05, "oxygen_bond_angstrom": 2.567, "share_of_its_oxygens_on_Si": 0.78, "share_of_its_oxygens_on_Hf": 0.44}}, "Si_O_Si_bridges": 41, "oxygens_on_one_Si": 14, "O_O_bonds": 0}, "structure_from_the_learned_potentials": {"cell_angstrom": [10.5, 10.5, 28.0], "elements": "Si O O Si Si O O O O Si O O O Si O Si O Si O O O O Si O Si Si Si Si O O Si O O O Si Si Si Si O O O O Si O O O Si O O O O O O O O Si O O O O O O O O O Si O Si O Si O Si O O O Hf O O Hf O Hf Hf Hf O O Hf Hf O Hf O O O Hf O Hf O O O O O Hf Hf O O Hf O Hf O O O O O O Hf Hf O O Hf O O O O O Hf O Hf O O O Hf O Hf O O O Hf Hf O O Hf O O O O Li O Li O Sr Li Sr Li O Li O O Li", "tags": "0111101011101010110111000111001100110100100001010011111111011110001000012122112121212112222112111121222122111121111221221211222222122112121121211111111111111", "positions_angstrom": [[6.169, 8.598, 8.493], [8.957, 3.43, 12.338], [9.175, 0.725, 10.03], [0.399, 0.021, 14.137], [5.668, 8.777, 14.266], [3.147, 6.063, 6.734], [1.988, 6.493, 13.126], [7.966, 6.501, 5.99], [5.432, 8.239, 9.884], [8.543, 1.421, 15.451], [9.414, 2.804, 15.477], [3.481, 0.656, 8.154], [6.042, 7.195, 14.926], [1.668, 5.991, 7.424], [6.65, 8.901, 13.021], [1.436, 3.488, 6.125], [5.373, 1.194, 12.861], [10.006, 3.765, 11.157], [7.749, 8.847, 8.684], [1.458, 6.854, 15.479], [5.22, 1.117, 10.178], [4.053, 9.791, 11.623], [9.06, 3.06, 6.47], [9.16, 4.525, 7.115], [2.323, 1.757, 8.341], [10.108, 6.886, 11.603], [5.912, 5.736, 14.136], [1.407, 8.009, 9.615], [2.502, 4.258, 5.112], [5.231, 5.897, 5.334], [9.073, 8.09, 9.192], [10.141, 5.383, 11.086], [0.892, 1.212, 8.863], [1.892, 6.64, 8.904], [4.035, 8.506, 10.677], [0.912, 7.368, 14.039], [6.396, 6.218, 6.478], [4.472, 0.87, 11.623], [6.425, 4.864, 7.415], [9.197, 1.808, 7.504], [7.92, 0.972, 16.885], [5.918, 7.503, 7.334], [6.14, 3.351, 6.838], [2.119, 2.193, 6.789], [5.834, 2.175, 7.908], [2.762, 2.926, 9.425], [3.899, 4.96, 5.761], [3.134, 1.814, 11.716], [10.445, 3.09, 5.53], [4.702, 3.563, 6.089], [10.006, 7.025, 13.221], [2.768, 8.855, 9.693], [8.873, 7.671, 10.805], [0.938, 7.675, 11.124], [3.866, 7.083, 11.42], [2.514, 3.144, 11.034], [3.166, 4.547, 11.581], [10.18, 0.281, 12.742], [7.493, 2.953, 5.956], [6.201, 4.479, 15.105], [0.981, 8.966, 14.132], [0.076, 8.757, 9.014], [7.31, 6.022, 17.194], [9.209, 6.753, 8.322], [0.376, 6.528, 6.503], [5.028, 0.92, 8.572], [9.553, 0.1, 15.247], [9.854, 1.72, 8.986], [5.696, 10.062, 8.072], [9.309, 6.097, 6.873], [1.32, 4.409, 7.485], [3.302, 5.942, 12.392], [7.433, 10.08, 21.07], [7.447, 3.497, 17.262], [2.179, 2.345, 22.836], [5.683, 3.716, 21.361], [9.439, 6.267, 18.421], [0.976, 3.147, 11.503], [3.935, 6.3, 22.464], [3.955, 8.353, 17.064], [2.183, 3.715, 21.363], [8.115, 3.925, 14.125], [9.182, 8.966, 21.363], [5.902, 0.884, 18.718], [5.686, 5.155, 22.887], [7.515, 2.12, 18.754], [0.556, 7.488, 18.77], [7.431, 7.554, 20.879], [0.435, 6.302, 22.464], [0.43, 7.554, 20.879], [9.183, 7.596, 22.837], [5.559, 6.123, 18.928], [5.512, 9.82, 17.476], [5.685, 10.405, 22.886], [4.1, 2.084, 18.646], [7.514, 8.83, 17.33], [9.19, 8.703, 19.274], [9.133, 3.535, 19.205], [2.18, 7.595, 22.839], [7.523, 1.878, 14.29], [2.182, 8.966, 21.365], [7.435, 6.301, 22.463], [3.928, 7.554, 20.88], [3.76, 0.474, 17.457], [0.433, 1.052, 22.461], [0.433, 10.079, 21.073], [0.338, 2.366, 18.776], [4.084, 5.767, 16.744], [2.254, 8.712, 19.279], [8.965, 5.319, 15.26], [0.429, 2.303, 20.877], [4.335, 3.117, 16.997], [0.459, 3.794, 17.333], [9.125, 4.678, 17.176], [7.447, 7.352, 18.711], [9.183, 10.404, 22.887], [3.926, 2.303, 20.877], [5.712, 4.672, 17.42], [0.435, 4.83, 21.074], [2.184, 10.404, 22.887], [2.277, 3.019, 19.151], [5.68, 2.346, 22.832], [2.115, 6.196, 18.607], [3.837, 7.213, 18.794], [2.186, 5.153, 22.888], [3.933, 1.052, 22.462], [9.18, 2.346, 22.833], [3.933, 4.83, 21.073], [5.681, 7.596, 22.835], [9.183, 3.717, 21.361], [4.311, 5.732, 13.691], [7.434, 1.053, 22.46], [3.932, 10.079, 21.073], [9.142, 0.955, 19.123], [0.577, 0.888, 17.512], [5.682, 8.967, 21.362], [3.441, 7.158, 15.533], [7.428, 2.306, 20.876], [5.693, 3.435, 19.199], [9.388, 10.046, 17.656], [9.184, 5.155, 22.887], [0.362, 8.742, 17.268], [7.434, 4.832, 21.071], [5.626, 8.65, 19.165], [7.264, 7.378, 12.142], [1.549, 0.998, 14.68], [2.009, 9.97, 17.639], [4.058, 8.51, 14.164], [4.003, 1.351, 14.968], [0.701, 2.192, 15.928], [7.786, 0.582, 12.145], [2.191, 4.53, 17.742], [7.034, 5.571, 13.0], [0.231, 0.365, 11.043], [5.767, 9.914, 15.438], [9.718, 3.23, 9.657], [7.876, 7.004, 15.721]]}, "structure_after_r2SCAN": {"cell_angstrom": [10.5, 10.5, 28.0], "elements": "Si O O Si Si O O O O Si O O O Si O Si O Si O O O O Si O Si Si Si Si O O Si O O O Si Si Si Si O O O O Si O O O Si O O O O O O O O Si O O O O O O O O O Si O Si O Si O Si O O O Hf O O Hf O Hf Hf Hf O O Hf Hf O Hf O O O Hf O Hf O O O O O Hf Hf O O Hf O Hf O O O O O O Hf Hf O O Hf O O O O O Hf O Hf O O O Hf O Hf O O O Hf Hf O O Hf O O O O Li O Li O Sr Li Sr Li O Li O O Li", "tags": "0111101011101010110111000111001100110100100001010011111111011110001000012122112121212112222112111121222122111121111221221211222222122112121121211111111111111", "positions_angstrom": [[6.169, 8.598, 8.493], [9.121, 3.165, 12.297], [9.181, 0.69, 9.995], [0.735, -0.273, 13.97], [5.936, 8.441, 14.208], [3.147, 6.063, 6.734], [2.105, 6.153, 12.995], [7.966, 6.501, 5.99], [5.45, 8.206, 9.873], [8.913, 1.037, 15.37], [9.765, 2.426, 15.366], [3.481, 0.656, 8.154], [6.363, 6.884, 14.84], [1.668, 5.991, 7.424], [6.776, 8.619, 12.872], [1.436, 3.488, 6.125], [5.52, 1.163, 12.817], [10.103, 3.71, 11.149], [7.749, 8.847, 8.684], [1.762, 6.543, 15.389], [5.261, 1.07, 10.163], [4.171, 9.734, 11.689], [9.06, 3.06, 6.47], [9.16, 4.525, 7.115], [2.323, 1.757, 8.341], [10.125, 6.822, 11.658], [6.173, 5.438, 14.04], [1.426, 7.977, 9.678], [2.502, 4.258, 5.112], [5.231, 5.897, 5.334], [9.077, 8.078, 9.221], [10.052, 5.331, 11.112], [0.892, 1.212, 8.863], [1.892, 6.64, 8.904], [4.097, 8.45, 10.746], [1.174, 7.106, 13.982], [6.396, 6.218, 6.478], [4.563, 0.824, 11.625], [6.425, 4.864, 7.415], [9.197, 1.808, 7.504], [8.339, 0.563, 16.815], [5.918, 7.503, 7.334], [6.14, 3.351, 6.838], [2.119, 2.193, 6.789], [5.834, 2.175, 7.908], [2.823, 2.917, 9.377], [3.899, 4.96, 5.761], [3.198, 1.725, 11.654], [10.445, 3.09, 5.53], [4.702, 3.563, 6.089], [10.164, 6.903, 13.281], [2.793, 8.811, 9.808], [8.901, 7.633, 10.833], [0.968, 7.566, 11.158], [4.004, 7.012, 11.467], [2.651, 3.091, 10.996], [3.466, 4.419, 11.472], [10.438, -0.037, 12.605], [7.493, 2.953, 5.956], [6.49, 4.184, 15.013], [1.369, 8.696, 14.005], [0.093, 8.742, 9.086], [7.759, 5.632, 17.095], [9.209, 6.753, 8.322], [0.376, 6.528, 6.503], [5.028, 0.92, 8.572], [9.936, -0.256, 15.129], [9.854, 1.72, 8.986], [5.696, 10.062, 8.072], [9.309, 6.097, 6.873], [1.32, 4.409, 7.485], [3.514, 5.769, 12.354], [7.935, 9.594, 20.975], [7.877, 3.102, 17.126], [2.681, 1.859, 22.74], [6.185, 3.23, 21.265], [9.918, 5.85, 18.298], [1.126, 3.234, 11.468], [4.437, 5.814, 22.368], [4.396, 7.989, 17.019], [2.685, 3.229, 21.267], [8.368, 3.563, 14.113], [9.684, 8.48, 21.268], [6.376, 0.463, 18.645], [6.188, 4.669, 22.791], [7.983, 1.716, 18.645], [1.027, 7.072, 18.669], [7.933, 7.068, 20.783], [0.937, 5.816, 22.368], [0.932, 7.068, 20.783], [9.685, 7.11, 22.741], [6.01, 5.684, 18.837], [5.985, 9.419, 17.41], [6.186, 9.919, 22.79], [4.581, 1.674, 18.581], [7.988, 8.417, 17.211], [9.666, 8.272, 19.164], [9.602, 3.108, 19.076], [2.682, 7.109, 22.743], [7.814, 1.495, 14.279], [2.684, 8.48, 21.269], [7.936, 5.815, 22.367], [4.43, 7.068, 20.784], [4.214, 0.077, 17.412], [0.935, 0.566, 22.365], [0.935, 9.593, 20.977], [0.826, 1.954, 18.655], [4.511, 5.409, 16.639], [2.739, 8.265, 19.194], [9.327, 4.929, 15.15], [0.931, 1.817, 20.781], [4.751, 2.741, 16.937], [0.921, 3.376, 17.194], [9.577, 4.266, 17.067], [7.93, 6.942, 18.602], [9.685, 9.918, 22.791], [4.428, 1.817, 20.782], [6.144, 4.288, 17.325], [0.936, 4.344, 20.978], [2.686, 9.918, 22.792], [2.754, 2.607, 19.065], [6.182, 1.86, 22.736], [2.576, 5.785, 18.446], [4.301, 6.786, 18.707], [2.688, 4.667, 22.792], [4.435, 0.566, 22.366], [9.682, 1.86, 22.737], [4.435, 4.344, 20.977], [6.182, 7.11, 22.739], [9.685, 3.231, 21.265], [4.543, 5.504, 13.638], [7.936, 0.567, 22.364], [4.434, 9.593, 20.978], [9.624, 0.537, 19.01], [1.053, 0.501, 17.377], [6.184, 8.481, 21.266], [3.751, 6.823, 15.525], [7.93, 1.82, 20.78], [6.192, 3.001, 19.101], [9.853, 9.642, 17.556], [9.686, 4.669, 22.791], [0.851, 8.365, 17.192], [7.936, 4.346, 20.975], [6.126, 8.212, 19.066], [7.249, 7.076, 11.938], [1.872, 0.736, 14.48], [2.48, 9.561, 17.578], [4.32, 8.197, 14.175], [4.308, 1.001, 14.989], [1.068, 1.867, 15.785], [7.927, 0.317, 12.124], [2.675, 4.09, 17.605], [7.246, 5.287, 12.874], [0.291, 0.185, 10.87], [6.142, 9.571, 15.36], [9.788, 3.219, 9.641], [8.265, 6.633, 15.595]]}, "run_times": ["melt and quench of 2 cells with the learned potential PET-MAD, 64 runs (157 atoms): 3,216 to 5,076 s each on 4 vCPUs (AMD EPYC).", "r²SCAN relaxation, 128 runs (157 atoms): 80 to 782 s each on 16 vCPUs (AMD EPYC, Intel Xeon).", "HSE06 single point, 4 runs (157 atoms): 375 to 654 s each on 16 vCPUs (AMD EPYC)."]}